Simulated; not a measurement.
{"formula": "Sc2RuC2", "space_group": "P4/mbm", "property": "orbital make-up of the electronic states", "method": {"name": "r²SCAN, with Löwdin's projections of the states", "program": "our DFT code", "known_error": "In our tests on 61 crystals, our DFT code and VASP agreed within 0.05 eV on a centre and 1 point on a share nine times in ten, but another choice of orbitals often changes a share by 10 to 60% of itself, and typically moves a centre by 0.1 eV, or by 0.3 for an early metal's d and 0.7 for a metal's p."}, "notes": ["Our DFT code projects the states on free atoms' orbitals, made orthogonal by Löwdin's method, and our own script averages over energy, so counts and shares are approximate.", "A shell's centre is the mean energy of the middle 80% of its filled states, over all its element's atoms, and its marks are the means around their 10% and 90% points. Its count includes its share of the bonds, so a formally empty shell has one too.", "Energies are from the Fermi level, and states are counted down to −12 eV, or −17 for Sc 3d and C 2p. A shell may have gaps between its marks, so its centre is a mean and needn't be a level. Weight in a distant band can pull a mark far out, and the centre too.", "Densities of states are of both spins, and are converged to about 5%, except beside narrow peaks and in dips. Those at the Fermi level are averaged over about 0.1 eV, so beside a steep edge they take in its tail.", "The rest of the states lies in shells that aren't named, such as most elements' outer s, or in no orbital, as between the atoms. Most metals' empty p shells aren't projected on, so their neighbours' counts and shares take in part of that weight.", "The d shell of Sc is wide enough to take in part of the neighbours' states, so its weight in the filled states and at the Fermi level can be too high."], "values": {"filled_shells": {"Sc 3d": {"electrons_per_atom": 1.9, "centre_eV": -3.28, "lower_mark_eV": -8.6, "upper_mark_eV": -0.8}, "Ru 4d": {"electrons_per_atom": 7.2, "centre_eV": -2.95, "lower_mark_eV": -5.2, "upper_mark_eV": -1.5}, "C 2p": {"electrons_per_atom": 3.3, "centre_eV": -4.57, "lower_mark_eV": -8.3, "upper_mark_eV": -1.8}}, "states_at_the_fermi_level_per_eV_per_atom": 0.22, "mean_states_per_eV_per_atom_in_ranges_from_the_fermi_level": {"−1.5 to 0 eV": 0.27, "−0.3 to 0 eV": 0.2, "0 to 0.3 eV": 0.22, "0 to 1.5 eV": 0.44}, "shares_at_the_fermi_level_percent": {"Ru 4d": 41, "Sc 3d": 37, "C 2p": 14, "the rest": 8}, "states_at_the_fermi_level_per_eV_per_atom_of_its_element": {"Sc 3d": 0.2, "Ru 4d": 0.45, "C 2p": 0.078}}, "structure": {"cell": {"a": 5.779, "c": 3.415}, "sites": [["Sc", "4g", 0.1814, 0.6814, 0], ["Ru", "2b", 0, 0, 0.5], ["C", "4h", 0.4015, 0.9015, 0.5]], "relaxed_in": "r²SCAN", "starting_structure": "a calculated one from the Alexandria database"}, "ground_state": {"method": "r²SCAN", "program": "our DFT code", "energy_above_hull_meV_per_atom": 72, "magnetic_order": "none"}, "notes_on_the_results": {"notes": ["Within 1.5 eV of the Fermi level the density of states, per eV and atom and averaged over about 0.1 eV, is highest (0.70) at +1.05 eV. Within 1.5 eV of the Fermi level it is lowest (0.18) at −0.25 eV."]}, "run_times": {"this_property": ["Our DFT code, r²SCAN single point with density of states (10 atoms, 360 k-points, 2,736-point k-mesh for the density of states): 14 s on 16 vCPUs (AMD EPYC)."]}}